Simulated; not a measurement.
{"formula": "Ge2SeS", "space_group": "P2_1/m", "property": "point defect", "of": {"defect": "F on Se's site"}, "method": {"name": "HSE06 supercell at one k-point, with the atoms held where r²SCAN+rVV10 left them after a search in PBEsol, and corrected for its size", "program": "VASP 6.6.1, with our DFT code for the band gap and the permittivities, and pydefect 0.10.1 for the correction", "known_error": "Twenty donors' levels were 0.13 eV from measured ones on average, but the eight deeper than 0.1 eV were 0.3 off and the worst 1.2."}, "notes": ["Charges from +1 to −1 were calculated, in a supercell of 48 atoms whose images lie 9.7 Å apart. There, at one mean-value k-point, away from Γ, VASP relaxed nine defect structures with PBEsol, and then, with r²SCAN+rVV10, the best at each charge that the defect held. A relaxation stops, often at its first step in the second functional, once it is predicted to gain under 4 meV more in the first or 8 meV in the second, and that gain is counted. One that runs out of steps may have up to 50 meV left. The size correction (after Kumagai and Oba) uses a static permittivity of 17 to 22 by axis.", "Only the nearest neighbours are listed, so longer bonds may be left out.", "The remaining notes are on the crystal's structure and ground state.", "The gap in r²SCAN+rVV10 is typically 20 to 30% too narrow, by our tests."], "structure": {"cell": {"a": 4.499, "b": 3.708, "c": 10.725, "beta": 90.54}, "sites": [["Ge", "2e", 0.1103, 0.25, 0.3669], ["Ge", "2e", 0.3631, 0.25, 0.8847], ["Se", "2e", 0.5082, 0.25, 0.6536], ["S", "2e", 0.9856, 0.25, 0.1462]], "relaxed_in": "r²SCAN+rVV10", "starting_structure": "an ordered model of a disordered alloy, made by putting other elements into a structure from the Materials Project or the Crystallography Open Database and relaxing it with the learned potential PET-OMat"}, "values": {"host_band_gap_eV": 1.54, "stable_charges": [1, -1], "transition_levels": [{"charges": "+1/-1", "above_valence_band_eV": 1.05, "below_conduction_band_eV": 0.5}]}, "ground_state": {"method": "r²SCAN+rVV10", "program": "our DFT code", "energy_above_hull_meV_per_atom": 30, "magnetic_order": "none"}, "repeats": [{"of": "the study of a defect in HSE06", "report": ["Our DFT code repeated one HSE06 run for each charge that counts, on the structure that was picked from VASP's runs, with its own PAW files. Counting from the valence-band top, it has (+1/−1) at 1.04 eV (1.05 eV). VASP's values are in brackets. The gap, the step from the supercell's k-point to the true valence-band top and the permittivity weren't repeated. Our DFT code's orbitals weren't examined, so VASP's runs decide which states count."], "run_times": {"this_calculation": ["Our DFT code, HSE06 single point, 4 runs (48 atoms, 1 k-point): from 46 s (charged cell) to 94 s (spin-polarised) on 16 vCPUs (AMD EPYC), summing to 4.0 min.", "pydefect, finite-size charge corrections, 2 runs: 2 to 3 s each on 4 vCPUs (AMD EPYC).", "Our DFT code, r²SCAN+rVV10 single point with band energies (8 atoms, 120 k-points, bands at 26 k-points): 14 s on 4 vCPUs (AMD EPYC).", "Together these used 66 vCPU-minutes."]}}], "notes_on_the_results": {"notes": ["VASP then ran HSE06 on three of the defect's structures and on the perfect cell, with the atoms held. Those are the states that were stable in r²SCAN or might become so, and the hybrid hasn't tested any other charge. The valence-band top is the perfect cell's highest level, moved by r²SCAN's step from its k-point to the true top, and the gap of 1.5 eV is HSE06's by our DFT code.", "As the Fermi level rises through the gap, the defect's charge goes from +1 to −1. (+1/−1) lies 1.05 eV above the valence-band top and 0.50 eV below the conduction-band bottom. It takes more than one electron at once (negative U), and there the charge 0 lies 0.45 eV higher by a hydrogen-like estimate.", "Counting from the valence-band top, the study from r²SCAN+rVV10's energies, in the same gap, has (+1/−1) at 0.94 eV.", "At a charge of +1, it has 2 Ge at 2.03 to 2.08 Å, where Se had 3 Ge at 2.54 to 2.57 Å, and lies 0.8 Å off the site, and one Ge atom has moved 0.7 Å away from the defect's site. At a charge of −1, it has 3 Ge at 1.88 to 2.68 Å, where Se had 3 Ge at 2.54 to 2.57 Å, and lies 1.0 Å off the site, and 3 Ge atoms have moved 0.6 to 0.7 Å off their sites."]}, "run_times": {"this_property": ["Our DFT code, r²SCAN single point, 2 runs (8 atoms): 7 s (60 k-points) and 12 s (200 k-points) on 4 vCPUs (AMD EPYC).", "Our DFT code, r²SCAN single point with band energies, 3 runs (8 atoms): from 6 s (60 k-points, bands at 24 k-points) to 16 s (60 k-points, bands at 110 k-points) on 4 vCPUs (AMD EPYC), summing to 33 s.", "Our DFT code, HSE06 single point with band energies (8 atoms, 96 k-points, bands at 4 k-points): 1.8 min on 16 vCPUs (AMD EPYC).", "Our DFT code, r²SCAN DFPT Γ-point phonons, permittivity and Born charges with their ground state (8 atoms, 120 k-points, 360-point k-mesh for the density and further k-points of its own for the field's response): 2.0 min on 16 vCPUs (AMD EPYC).", "pydefect, finite-size charge corrections, 10 runs: 2 to 4 s each on 4 vCPUs, summing to 24 s.", "Its runs, timed or not, include those on the perfect crystal, and the semilocal search for the defect's structures."]}}